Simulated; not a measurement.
{"formula": "Co2Zr3B2N3", "space_group": "I4/mmm", "property": "Bader charges", "method": {"name": "r²SCAN, with Bader's analysis of the density", "program": "our DFT code", "known_error": "In our tests on over 100 crystals, our DFT code's and VASP's mean charges of an element differed by 0.01 e in the median, and by about 0.3 e at most, in perchlorates, where our DFT code's match a calculation with all the electrons."}, "notes": ["Sites are numbered by element in the order of the structure's list, and are given only where an element's atoms differ by 0.05 e or more.", "A Bader charge is not an oxidation state: in a salt it's usually smaller, and in an alloy it also counts how the atoms share the space.", "Our own script averages the atoms' charges, and gives any maximum of the density on a bond between two like atoms of a non-metal or metalloid to those atoms.", "Electrons between the atoms, as in an electride, count as an atom's unless the density has a maximum there.", "The remaining notes are on the crystal's structure and ground state.", "r²SCAN puts the magnetic metals Cr, Fe and Co too low in energy beside many of their compounds, so this crystal's energy above the hull may be too high."], "values": {"mean_charges_e": {"Co": -0.27, "Zr": 2.05, "B": 0.22, "N": -2.01}, "charges_of_unlike_sites_e": {"Zr1": 2.22, "Zr2": 1.96, "N1": -1.9, "N2": -2.07}, "mean_basin_volumes_Å3": {"Co": 10.2, "Zr": 11.6, "B": 6.0, "N": 12.9}}, "structure": {"cell": {"a": 3.333, "c": 19.081}, "sites": [["Co", "4d", 0, 0.5, 0.25], ["Zr", "2a", 0, 0, 0], ["Zr", "4e", 0, 0, 0.3689], ["B", "4e", 0, 0, 0.1911], ["N", "2b", 0, 0, 0.5], ["N", "4e", 0, 0, 0.1116]], "relaxed_in": "r²SCAN", "starting_structure": "a calculated one from the Alexandria database"}, "ground_state": {"method": "r²SCAN", "program": "our DFT code", "energy_above_hull_meV_per_atom": 72, "magnetic_order": "none"}, "run_times": {"this_property": ["Our DFT code, r²SCAN single point with Bader charges (10 atoms, 1,125 k-points): 57 s on 4 vCPUs (Intel Xeon)."]}}